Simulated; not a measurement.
{"formula": "HfMn5Al7", "space_group": "Imm2", "property": "plasma frequency and Fermi velocity", "method": {"name": "r²SCAN", "program": "The DFT code and BoltzTraP2 26.3.1", "known_error": "In our tests on 28 metals, its plasma frequencies missed the measured ones by 13% in the median and were mostly too high, most of all in the magnets Fe and FeSn, at 1.7 and 2.6 times the measured."}, "notes": ["BoltzTraP2 interpolated the bands from 418 irreducible k-points. The sums over the Fermi surface are at 300 K, without spin–orbit coupling, averaged over magnetic domains. The plasma frequency is Drude's, unscreened. All electrons are taken to have one mean free path λ, which isn't calculated. Correlations that make electrons heavier are left out.", "These are the figures of the magnetic order that is given, and can change much with that order.", "The remaining notes are on the crystal's structure and ground state.", "r²SCAN can give a metal moments that are too large, or that the real one lacks, and can choose the wrong order."], "caution": "The crystal's structure or ground state is in some doubt; see the notes after the results.", "structure": {"cell": {"a": 5.069, "b": 8.659, "c": 8.686}, "sites": [["Hf", "2a", 0, 0, 0], ["Mn", "2b", 0, 0.5, 0.2747], ["Mn", "8e", 0.2422, 0.2509, 0.7576], ["Al", "2a", 0, 0, 0.3424], ["Al", "2a", 0, 0, 0.6654], ["Al", "2b", 0, 0.5, 0.7279], ["Al", "4d", 0, 0.2982, 0.4973], ["Al", "4d", 0, 0.3417, 0.0181]], "relaxed_in": "r²SCAN", "starting_structure": "a calculated one from the Alexandria database"}, "values": {"plasma_frequency_eV": 1.57, "rms_fermi_velocity_1e5_m_per_s": 1.62, "resistivity_times_mean_free_path_1e-16_ohm_m2": 35.4, "lowest_plasma_frequency_eV": 1.48, "highest_plasma_frequency_eV": 1.7, "resistivity_times_mean_free_path_along_best_axis_1e-16_ohm_m2": 31.4, "resistivity_times_mean_free_path_along_worst_axis_1e-16_ohm_m2": 39.4}, "ground_state": {"method": "r²SCAN", "program": "dft", "energy_above_hull_meV_per_atom": 88, "magnetic_order": "antiferromagnetic"}, "notes_on_the_results": {"notes": ["The plasma frequency is 1.70 eV along c, 1.52 along b and 1.48 along a, with a root mean square of 1.57. On their own k-mesh, these sums have 0.52 states per eV and atom at the Fermi level.", "The resistivity times λ is 31.4 × 10⁻¹⁶ Ω m² along c, 36.4 along b and 39.4 along a, with a harmonic mean of 35.4.", "The remaining notes are on the crystal's structure and ground state.", "In its magnetic order, a distortion strains the crystal by up to 0.4% and shifts atoms by up to 0.02 Å, which is averaged out in the structure that is given."]}, "run_times": {"this_property": ["r²SCAN single point with band energies, 6 runs (26 atoms, 300 k-points, spin-polarised): from 77 s (bands at 57 k-points) to 3.6 min (bands at 320 k-points) on 16 vCPUs (AMD EPYC), summing to 14 min.", "BoltzTraP2, band interpolation and Boltzmann transport, 3 runs (26 atoms, 20 bands): from 4 s (57 irreducible k-points) to 6 s (418 irreducible k-points) on 4 vCPUs (AMD EPYC), summing to 15 s.", "Together these used 3.8 vCPU-hours."]}}